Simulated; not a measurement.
{"formula": "Ta2CS2", "space_group": "R-3m", "property": "Seebeck coefficient against doping and temperature", "of": {"carriers": "holes"}, "method": {"name": "Boltzmann equation at a constant relaxation time, on HSE06's bands with spin–orbit coupling, as our own script fitted them to its levels and r²SCAN's", "program": "The DFT code and BoltzTraP2 26.3.1", "known_error": "In our tests on five undoped semimetals at 300 K, it had the wrong sign in two, and missed the measured coefficients by 8 to 79 μV/K, while it gave another, Fe₂VAl, a false gap of about 1 eV. In later tests with the DFT code on ScAs and WSi₂, whose bands overlap by over 1 eV, it had the right signs, and missed their small coefficients by up to 7 μV/K. Our only test on a doped crystal whose bands overlap by over 0.1 eV in r²SCAN was Cu₃SbSe₄, which is really a semiconductor, and there it missed measured coefficients by up to 370 μV/K."}, "notes": ["Each mass is that of one parabolic band with as many holes and the same conductivity or Seebeck coefficient. Those are of the holes alone, and count the undoped crystal's own among them.", "The values without an axis are for grains of all orientations side by side.", "While one sign of carrier conducts, the coefficient depends on how the relaxation time changes with energy, and not on its length. The second set of values has scattering in proportion to the density of states, which in doped crystals missed measurements by more, nearly always falling short, and sometimes had the wrong sign. Among undoped semimetals it had the measured sign in CoSi, NbP, NbAs, TaAs and ScAs, but on r²SCAN's bands not in Fe₂VAl.", "Doping only moves the Fermi level in the static crystal's bands, which is crude at 10²¹ per cm³. Phonon drag and polarons are left out, and whether the crystal can be so doped or so heated isn't calculated."], "caution": "Some of these results are doubtful; see the notes after them.", "values": {"seebeck_coefficient_microvolt_per_K": null}, "structure": {"cell": {"a": 3.276, "c": 25.737}, "sites": [["Ta", "6c", 0, 0, 0.3792], ["C", "3a", 0, 0, 0], ["S", "6c", 0, 0, 0.2251]], "relaxed_in": "r²SCAN+rVV10", "starting_structure": "a calculated one from the Materials Project"}, "ground_state": {"method": "r²SCAN+rVV10", "program": "dft", "energy_above_hull_meV_per_atom": 15, "magnetic_order": "none"}, "notes_on_the_results": {"notes": ["The interpolation misses further points by about 15 meV, which is more than our check allows. So the figures are only a guide, and aren't counted as this crystal's values.", "The bands are r²SCAN's, corrected by a fit to HSE06's own levels at 82 k-points. Near the edges the fit misses a point that is left out of it by about 14 meV, on average.", "The bands have an overlap of 1.49 eV, against an overlap of 1.23 eV in r²SCAN with spin–orbit coupling. A narrow gap or an overlap can change much with the method, and these results with it.", "Within 0.3 eV of their top, the valence bands have maxima at a point near k = (0.33, 0.34, 0.64) (12 valleys). Here k is in the reciprocal axes of the conventional cell. Valleys with a barrier of under 15 meV between them count as one.", "BoltzTraP2 interpolated the bands from 634 k-points that symmetry leaves distinct, and misses further points in and around the overlap by about 15 meV.", "If the real crystal has a gap, even HSE06 may leave it too narrow or closed, since the structure was relaxed without one, which can move the bonds that set it.", "The undoped crystal's own electrons and holes change the coefficient by 10 μV/K or more up to 10²¹ per cm³ at 300 K, up to 10²¹ at 600 K and up to 10²¹ at 900 K, and the second set's often at heavier doping and lower temperature too. Those values, of which some even have their sign reversed, hang on the overlap, and on giving electrons and holes the same relaxation time.", "The undoped values hang on the overlap, and the coefficient above all on the assumption that electrons and holes have the same relaxation time.", "No doping that was calculated gives the coefficient the carriers' own sign, so they have no power factor.", "The remaining notes are on the crystal's structure and ground state.", "The crystal lies 15 meV per atom above another structure of this formula, one from our own calculations in space group P3m1."]}, "run_times": {"this_property": ["r²SCAN single point, 2 runs (5 atoms): 4 s (121 k-points) and 10 s (1,250 k-points) on 4 vCPUs (AMD EPYC).", "r²SCAN single point with band energies (5 atoms, 675 k-points, bands at 276 k-points): 12 s on 4 vCPUs (AMD EPYC).", "r²SCAN+SOC single point with band energies, 10 runs (5 atoms, 784 k-points): from 7 s (bands at 52 k-points) to 12 s (bands at 144 k-points) on 16 vCPUs (AMD EPYC), summing to 92 s.", "Gaussian-process model of a hybrid's correction to the bands, 4 runs: 1 s each on 4 vCPUs (Intel Xeon), summing to 4 s.", "HSE06+SOC single point with band energies, 3 runs (5 atoms, 100 k-points, light settings): from 44 s (bands at 20 k-points) to 58 s (bands at 28 k-points) on 16 vCPUs (AMD EPYC), summing to 2.6 min.", "BoltzTraP2, band interpolation and Boltzmann transport (5 atoms, 8 bands, 634 irreducible k-points): 42 s on 4 vCPUs (Intel Xeon).", "BoltzTraP2, band interpolation and search for valleys (5 atoms, 8 bands, 634 irreducible k-points): 36 s on 4 vCPUs (Intel Xeon).", "Together these used 73 vCPU-minutes."]}}